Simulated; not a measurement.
{"formula": "TlCoCl3", "space_group": "P6_3/mmc", "property": "orbital make-up of the electronic states", "method": {"name": "r²SCAN+U (U = 2.3 eV on Co), with Löwdin's projections of the states", "program": "our DFT code", "known_error": "In our tests on eleven compounds of Cr to Ni, VASP's U, which acts on other orbitals than our DFT code's, gave the d states 1 to 9 points more of the valence edge, in one made the lowest empty state another band's, and moved the d states' centre up by up to 0.4 eV and the anion's p down by up to 0.6 in the five where those were compared, while another choice of orbitals often changes a share by 10 to 60% of itself."}, "notes": ["Our DFT code projects the states on free atoms' orbitals, made orthogonal by Löwdin's method, and our own script averages over energy, so counts and shares are approximate.", "A shell's centre is the mean energy of the middle 80% of its filled states, over all its element's atoms, and its marks are the means around their 10% and 90% points. Its count includes its share of the bonds, so a formally empty shell has one too.", "Energies are from the valence-band top, and states are counted down to −12 eV, or −17 for Tl 6s, Tl 6p and Cl 3p. A shell may have gaps between its marks, so its centre is a mean and needn't be a level. Weight in a distant band can pull a mark far out, and the centre too.", "The U lowers the filled states of the shell that it acts on and raises the empty ones, so these figures depend on its size.", "The shares of the highest filled and the lowest empty state are means over any states that are degenerate with them. Those within 0.3 eV can differ, since a flatter band nearby can outweigh that state.", "The rest of the states lies in shells that aren't named, such as most elements' outer s, or in no orbital, as between the atoms. Most metals' empty p shells aren't projected on, so their neighbours' counts and shares take in part of that weight.", "These states are calculated without spin–orbit coupling, which would split Tl 6p.", "The remaining notes are on the crystal's structure and ground state.", "A real form can lie above another if it is made at high pressure or temperature. DFT can also misrank two forms, as r²SCAN puts rutile above anatase, and hcp Co above bcc.", "In our tests on five chlorides and bromides, the gap in r²SCAN with a U was up to 1.5 eV too narrow.", "r²SCAN+U can choose the wrong magnetic order, or give one to a crystal that really has none."], "caution": "The crystal's structure or ground state is in some doubt; see the notes after the results.", "values": {"filled_shells": {"Tl 6s": {"electrons_per_atom": 2.0, "centre_eV": -3.12, "lower_mark_eV": -4.5, "upper_mark_eV": -0.9}, "Tl 6p": {"electrons_per_atom": 0.6, "centre_eV": null, "lower_mark_eV": null, "upper_mark_eV": -0.9}, "Co 3d": {"electrons_per_atom": 7.2, "centre_eV": -2.99, "lower_mark_eV": -4.9, "upper_mark_eV": -0.5}, "Cl 3p": {"electrons_per_atom": 5.5, "centre_eV": -1.92, "lower_mark_eV": -4.1, "upper_mark_eV": -0.5}}, "shares_within_0.3_eV_of_the_valence_band_top_percent": {"Cl 3p": 66, "Co 3d": 29, "Tl 6s": 3, "Tl 6p": 1, "the rest": 1}, "shares_within_0.3_eV_of_the_conduction_band_bottom_percent": {"Co 3d": 92, "Cl 3p": 4, "Tl 6p": 1, "the rest": 2}, "shares_of_the_highest_filled_state_percent": {"Cl 3p": 67, "Co 3d": 31, "Tl 6p": 1}, "shares_of_the_lowest_empty_state_percent": {"Co 3d": 91, "Tl 6p": 4, "Cl 3p": 2, "the rest": 3}}, "structure": {"cell": {"a": 6.941, "c": 5.931}, "sites": [["Tl", "2c", "1/3", "2/3", 0.25], ["Co", "2a", 0, 0, 0], ["Cl", "6h", 0.8379, 0.6758, 0.25]], "relaxed_in": "r²SCAN+U (U = 2.3 eV on Co)", "starting_structure": "a calculated one from the Materials Project"}, "ground_state": {"method": "r²SCAN+U", "program": "our DFT code", "energy_above_hull_meV_per_atom": 14, "magnetic_order": "antiferromagnetic"}, "notes_on_the_results": {"notes": ["Part of Tl 6p lies far down, among the s bands, which pull its lower mark down to −14.5 eV, and can pull its centre too, which comes out at −5.00 eV, so neither is given as a value.", "The remaining notes are on the crystal's structure and ground state.", "The crystal lies 14 meV per atom above another structure of this formula, one from the Materials Project in space group Pbca.", "The electrons with a U may settle in several states, and this is the lowest that a search found in this cell."]}, "run_times": {"this_property": ["Our DFT code, r²SCAN+U single point with density of states (20 atoms, 60 k-points, 400-point k-mesh for the density of states, spin-polarised): 66 s on 16 vCPUs (AMD EPYC)."]}}